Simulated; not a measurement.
{"formula": "AgCuCdSiSe4", "space_group": "I-4", "property": "point defect", "of": {"defect": "Ag on Cd's site"}, "method": {"name": "r²SCAN supercell at one k-point, searched from several starting structures in PBEsol, corrected for its size, and set against HSE06's band edges", "program": "VASP 6.6.1, with our DFT code for the band edges and the permittivity, and pydefect 0.10.1 for the correction"}, "notes": ["Charges from +1 to −3 were calculated, in a supercell of 48 atoms whose images lie 10.8 Å apart. There, at one mean-value k-point, away from Γ, VASP relaxed 15 defect structures with PBEsol, and then, with r²SCAN, the best at each charge that the defect held. A relaxation stops, often at its first step in the second functional, once it is predicted to gain under 4 meV more in the first or 8 meV in the second, and that gain is counted. One that runs out of steps may have up to 50 meV left. The size correction (after Kumagai and Oba) uses a static permittivity of 10.1 to 11.6 by axis.", "Where Ag has a partly filled d or f shell, its levels are less sure, since r²SCAN misplaces such a shell.", "The remaining notes are on the crystal's structure and ground state.", "r²SCAN puts Cu's and Ag's filled d levels too high, so such a compound's gap is typically 0.6 to 1.1 eV too narrow, and can close."], "caution": "Some of these results are doubtful; see the notes after them.", "values": {"host_band_gap_eV": 1.37, "stable_charges": [0, -1], "transition_levels": [{"charges": "0/-1", "above_valence_band_eV": 0.1, "below_conduction_band_eV": 1.27, "kind": "probably a shallow acceptor"}], "formation_energy_with_fermi_level_at_valence_band_top_eV": {"0": 0.77, "-1": 0.87}, "formation_energy_with_fermi_level_in_mid_gap_eV": 0.18, "growth_for_these_energies": {"favours_the_defect": "most", "chemical_potentials_from_elements_at_0_K_eV": {"Ag": 0.0, "Cd": -1.0}, "in_equilibrium_with": ["the phases into which the crystal would decompose, in its place", "elemental Ag", "solid Ag₈SiSe₆ from Alexandria", "solid Cd₄SiSe₆ from the Materials Project"]}, "unpaired_electrons": {"0": 1, "-1": 0}}, "structure": {"cell": {"a": 5.832, "c": 11.269}, "sites": [["Ag", "2a", 0, 0, 0], ["Cu", "2b", 0, 0, 0.5], ["Cd", "2c", 0, 0.5, 0.25], ["Si", "2d", 0, 0.5, 0.75], ["Se", "8g", 0.2054, 0.2622, 0.6265]], "relaxed_in": "r²SCAN", "starting_structure": "a calculated one from the Open Quantum Materials Database"}, "ground_state": {"method": "r²SCAN", "program": "our DFT code", "energy_above_hull_meV_per_atom": 12, "magnetic_order": "none"}, "notes_on_the_results": {"notes": ["Aligned by the mean electrostatic potential, HSE06's valence-band top lies 0.55 eV below r²SCAN's, and its conduction-band bottom 0.17 eV above r²SCAN's, whose gap is 0.66 eV with the supercell's settings. Unless it is said below, a deep level stays put while those edges move, so its depth changes by that edge's shift.", "At a charge of 0 the hole has a wide orbital made of the band's own states, so that hole's energy is counted from the valence-band top, and moves with it from r²SCAN to HSE06.", "At a charge of −1, it has 4 Se at 2.66 Å, where Cd had 4 Se at 2.69 Å. At a charge of 0, with one unpaired electron, it has 4 Se at 2.67 Å, where Cd had 4 Se at 2.69 Å.", "These energies put the crystal 12 meV per atom above its competing phases of other formulas, which is within the functional's error, so it is taken as level with them, which narrows the chemical potentials' range or fixes them.", "With the Fermi level at the valence-band top, the formation energy is 1.01 eV at a charge of +1. By these runs that charge is never stable, and in a larger cell the defect may not keep it.", "With the Fermi level less than 0.50 eV below the conduction-band bottom its energy is below zero, so it would form until it had pushed the Fermi level back.", "The level (0/−1) is probably shallow, since nearly all of its depth is the correction for the cell's size. Only the nearest neighbours are listed, so longer bonds may be left out."], "on_the_method": {"known_error": "This sort of defect wasn't checked systematically, but donors' levels deeper than 0.1 eV were 0.4 eV from measured ones on average, and anion vacancies' 0.6 eV; formation energies were 0.5 eV off for Schottky and Frenkel pairs, nearly all in halides, and a like calculation of neutral oxygen vacancies was 0.8 eV off."}}, "run_times": {"this_property": ["Our DFT code, r²SCAN single point (8 atoms, 4×4×4 k-mesh): 8 s on 4 vCPUs (AMD EPYC).", "Our DFT code, HSE06 single point with band energies (8 atoms, 75 k-points, bands at 1 k-point): 58 s on 16 vCPUs (AMD EPYC).", "Our DFT code, r²SCAN single point with band energies (8 atoms, 5×5×5 k-mesh, bands at 4 k-points): 15 s on 4 vCPUs (AMD EPYC).", "Our DFT code, r²SCAN DFPT Γ-point phonons, permittivity and Born charges with their ground state (8 atoms, 200 k-points, further k-points of its own for the field's response): 75 s on 16 vCPUs (AMD EPYC).", "pydefect, finite-size charge corrections, 15 runs: 2 to 3 s each on 4 vCPUs (AMD EPYC), summing to 37 s.", "Its runs, timed or not, include those on the perfect crystal, and any on an element, but not those behind its hull of competing phases."]}}